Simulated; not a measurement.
{"formula": "CrTaSe5", "space_group": "P2_1/m", "property": "one free layer's structure and bands, and the energy to peel it off the crystal", "method": {"name": "r²SCAN+rVV10", "program": "dft", "known_error": "Layers with moments or a Hubbard U are all but untested against measurement, and in our tests of r²SCAN+rVV10 on others its exfoliation energies lay within the wide scatter of measurements for three crystals and 35% under the one measurement for a fourth, and of gapless layers only graphene has been compared, whose work function it put 0.3 eV too low."}, "notes": ["The layer's values leave out spin–orbit coupling.", "The free layer keeps the order of spins that it has within the crystal, and no other was tried.", "r²SCAN can give a metal moments that the real one lacks, so the layer's may be false, and so may the bands that it has with them.", "The shortest contact between the crystal's layers is Se–Se.", "The layer was relaxed with about 14 Å of vacuum between its images, keeping its symmetry, and wasn't tested for distortions or unstable vibrations. Its cell is converged to about 0.3% by its stress, with any steps made between relaxations in fixed cells.", "The space group and the ground state are the bulk crystal's, as are the sizes of the errors in the later notes, though their warnings about the method hold for the layer too.", "The remaining notes are on the crystal's structure and ground state.", "Without a U, r²SCAN+rVV10 can turn an insulating sulfide or selenide with moments into a metal, as r²SCAN did GaV₄S₈ in our tests, though most such metals had no gap in HSE06 either.", "r²SCAN+rVV10 can give a metal moments that are too large, or that the real one lacks, and can choose the wrong order."], "caution": "Some of these results are doubtful; see the notes after them.", "structure": {"free_layer": {"layer_group_in_its_standard_setting": "p2_1/m11", "cell": {"a": 3.523, "b": 10.28, "gamma": 90.0}, "columns": ["element", "x", "y", "height_Å", "moment_within_its_sphere_μB"], "atoms": [["Cr", 0.75, 0.3658, -0.631, 2.8], ["Cr", 0.25, 0.6342, 0.631, 2.8], ["Ta", 0.25, 0.0445, -1.919, 0.03], ["Ta", 0.75, 0.9555, 1.919, 0.03], ["Se", 0.75, 0.0758, -3.835, 0.0], ["Se", 0.75, 0.8668, -2.805, 0.0], ["Se", 0.25, 0.3064, -2.332, -0.1], ["Se", 0.75, 0.6011, -1.135, -0.12], ["Se", 0.75, 0.1268, -0.167, -0.03], ["Se", 0.25, 0.8732, 0.167, -0.03], ["Se", 0.25, 0.3989, 1.135, -0.12], ["Se", 0.75, 0.6936, 2.332, -0.1], ["Se", 0.25, 0.1332, 2.805, 0.0], ["Se", 0.25, 0.9242, 3.835, 0.0]], "relaxed_in": "r²SCAN+rVV10"}, "bulk_crystal": {"cell": {"a": 9.144, "b": 3.545, "c": 10.444, "beta": 116.87}, "sites": [["Cr", "2e", 0.0747, 0.25, 0.3951], ["Ta", "2e", 0.7639, 0.25, 0.8618], ["Se", "2e", 0.0212, 0.25, 0.1346], ["Se", "2e", 0.1384, 0.25, 0.652], ["Se", "2e", 0.3317, 0.25, 0.0012], ["Se", "2e", 0.4744, 0.25, 0.2584], ["Se", "2e", 0.7193, 0.25, 0.5861]], "relaxed_in": "r²SCAN+rVV10", "starting_structure": "a calculated one, made by putting other elements into a structure from the Materials Project or the Crystallography Open Database and relaxing it with the learned potential PET-OMat"}}, "values": {"exfoliation_energy_meV_per_Å2": 27.7, "exfoliation_energy_meV_per_atom": 73, "layer_band_gap_eV": 0.0, "layer_states_at_fermi_level_per_eV_per_atom": 0.23, "layer_band_overlap_eV": 0.3, "layer_work_function_eV": 4.85, "layer_magnetic_order": "ferromagnetic", "layer_net_moment_μB_per_formula_unit": 2.82, "layer_thickness_between_outermost_nuclei_Å": 7.67, "layer_strain_when_freed_percent": {"least": -1.6, "greatest": -0.6}, "layer_spacing_in_the_crystal_Å": 8.16, "shortest_contact_between_layers_Å": 3.13}, "ground_state": {"method": "r²SCAN+rVV10", "program": "dft", "energy_above_hull_meV_per_atom": 0, "magnetic_order": "ferromagnetic", "kind_of_order_is_decided_in_this_method": false}, "notes_on_the_results": {"notes": ["The layer's bands overlap only slightly, and the method makes gaps too narrow, so the real layer may have one.", "The remaining notes are on the crystal's structure and ground state.", "The magnetic order is undecided, since the lowest states are too close to rank with confidence."]}, "run_times": {"this_property": ["r²SCAN+rVV10 single point, 10 runs (14 atoms, spin-polarised): from 25 s (96 k-points, cell with vacuum) to 4.4 min (768 k-points) on 16 vCPUs, summing to 19 min.", "r²SCAN+rVV10 relaxation in a fixed cell, 4 runs (14 atoms, 96 k-points, spin-polarised, cell with vacuum): from 55 s (6 steps) to 2.1 min (7 steps) on 16 vCPUs, summing to 5.9 min.", "r²SCAN+rVV10 single point with band energies, 4 runs (14 atoms, 96 k-points, spin-polarised, cell with vacuum): from 39 s (bands at 21 k-points) to 87 s (bands at 55 k-points) on 16 vCPUs (AMD EPYC), summing to 3.8 min.", "Together these used 7.7 vCPU-hours."]}}